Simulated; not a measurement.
{"formula": "BaIr2B2", "space_group": "I4/mmm", "property": "plasma frequency and Fermi velocity", "method": {"name": "r²SCAN", "program": "The DFT code and BoltzTraP2 26.3.1", "known_error": "In our tests on 28 metals, its plasma frequencies missed the measured ones by 13% in the median and were mostly too high, most of all in the magnets Fe and FeSn, at 1.7 and 2.6 times the measured."}, "notes": ["BoltzTraP2 interpolated the bands from 525 irreducible k-points. The sums over the Fermi surface are at 300 K, without spin–orbit coupling. The plasma frequency is Drude's, unscreened. All electrons are taken to have one mean free path λ, which isn't calculated. Correlations that make electrons heavier are left out."], "values": {"plasma_frequency_eV": 3.24, "rms_fermi_velocity_1e5_m_per_s": 5.6, "resistivity_times_mean_free_path_1e-16_ohm_m2": 27.4, "lowest_plasma_frequency_eV": 2.6, "highest_plasma_frequency_eV": 3.51, "resistivity_times_mean_free_path_along_best_axis_1e-16_ohm_m2": 23.4, "resistivity_times_mean_free_path_along_worst_axis_1e-16_ohm_m2": 41.9}, "structure": {"cell": {"a": 3.936, "c": 11.465}, "sites": [["Ba", "2a", 0, 0, 0], ["Ir", "4d", 0, 0.5, 0.25], ["B", "4e", 0, 0, 0.3174]], "relaxed_in": "r²SCAN", "starting_structure": "a calculated one from the Materials Project"}, "ground_state": {"method": "r²SCAN", "program": "dft", "energy_above_hull_meV_per_atom": 0, "magnetic_order": "none"}, "notes_on_the_results": {"notes": ["The plasma frequency is 3.51 eV in the ab plane and 2.60 along c, with a root mean square of 3.24.", "The resistivity times λ is 23.4 × 10⁻¹⁶ Ω m² in the ab plane and 41.9 along c, with a harmonic mean of 27.4."]}, "run_times": {"this_property": ["r²SCAN single point with band energies, 4 runs (5 atoms, 512 k-points): from 5 s (bands at 87 k-points) to 9 s (bands at 320 k-points) on 4 vCPUs (AMD EPYC), summing to 32 s.", "r²SCAN single point with band energies (5 atoms, 512 k-points, bands at 525 k-points): 7 s on 16 vCPUs (AMD EPYC).", "BoltzTraP2, band interpolation and Boltzmann transport, 3 runs (5 atoms, 3 bands): from 8 s (87 irreducible k-points) to 9 s (525 irreducible k-points) on 4 vCPUs (Intel Xeon), summing to 26 s.", "Together these used 5.7 vCPU-minutes."]}}